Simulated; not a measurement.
{"reaction": "BBr3(C2H4) → BBr3 + C2H4", "what": "Loss of C2H4 from tribromo(ethylene)boron as a neutral molecule, in the gas", "ligands": {"C2H4": "ethylene"}, "about": "Each species is calculated as one uncharged molecule in vacuum, in its lowest form found, whatever its form in a real solid, liquid or vapour. Molecules are chosen to fill series, and some have never been made.", "series": ["Loss of C2H4 from MBr3(C2H4) as a neutral molecule, in the gas", "Loss of L from BBr3L as a neutral molecule, in the gas", "Loss of C2H4 from B(C2H4)Z3 as a neutral molecule, in the gas"], "method": {"program": "The DFT code, in Gaussian basis sets, with all electrons and scalar relativity (X2C).", "structures": "Shapes, conformers and spins were searched with the learned potential OrbMol-v2. The lowest few of each spin were then relaxed in PBE0-D3(BJ), which also gave the harmonic vibrations. That used x2c-TZVPPall on C and H, and the energies' basis on other atoms.", "energies": "Single points on those structures, each with a search for lower electronic states, in x2c-TZVPPall (quadruple zeta from K on) with added diffuse functions, and with no counterpoise correction. Open shells are unrestricted, and so is a singlet where that lowers it. Each species has the spin that is lowest in ωB97M-V, which is the main method. ωB97M(2) is a double hybrid.", "CCSD(T)": "On restricted Hartree–Fock orbitals, in x2c-TZVPPall, plus MP2's change on going to x2c-QZVPPall with added diffuse functions. Hf to Hg instead have cc-pwCVTZ-PP and cc-pwCVQZ-PP, with core potentials. The valence is correlated, with any shells just under it, and the rest is frozen. It isn't extrapolated to a complete basis.", "thermal_terms": "An ideal gas at 1 bar, of rigid rotors with PBE0-D3(BJ)'s unscaled harmonic vibrations. The entropy of modes under about 100 cm⁻¹ is damped by Grimme's formula. Only one conformer counts, so entropies and free energies of floppy molecules are rough. All the methods share these terms, and the spin–orbit shift.", "charges_and_bond_orders": "Intrinsic charges and spin populations come from the DFT code's own form of intrinsic atomic orbitals, and bond orders are Wiberg–Mayer indices in similar orbitals.", "spin_orbit_coupling": "Only degenerate radicals' first-order lowering is counted, from their PBE0 orbitals, or for a free atom from the DFT code's built-in PBE atom."}, "check_against_measurements": "On 25 measured binding enthalpies of neutral ligands (mostly CO on transition metals, and amines and ethers on group 13), ωB97M-V is off by a mean of 13 kJ/mol (12%), and misses the marks that were set beforehand. Its changes between like molecules are 52% off, and 23 of the 27 clear ones have the right sign. The other methods' mean errors are PBE0-D3(BJ) 14% (a miss), r²SCAN-D4 17% (a miss), ωB97M(2) 27% (a miss), CCSD(T) 9.9% on 18. CCSD(T)'s leaves out 2 cases with a free Cu atom or opposed spins, withheld by a rule made after this check showed that such values can be far off.", "check_of_the_search": "Of 139 random reactions that were searched again, with 2.5 times the effort and other random starts, 0 of 263 species and 2 of 32 saddles came out over 4 kJ/mol lower. The largest fall in a barrier was 41 kJ/mol (13%). The reaction enthalpies moved by a mean of 0.1 kJ/mol (0.04%). That leaves out 1 whose repeat hadn't ended.", "products_less_reactants": {"enthalpy_at_298_K_kJ_per_mol": {"ωB97M-V": 6.6, "PBE0-D3(BJ)": 6.9, "r²SCAN-D4": 5.5, "ωB97M(2)": 5.5, "CCSD(T)": 7.2}, "agreement": "The 5 values agree on its sign. They span 2 kJ/mol, or 25% of ωB97M-V's.", "its_parts_kJ_per_mol": {"ωB97M-V electronic energy": 11.6, "spin–orbit shift": 0.0, "PBE0-D3(BJ) zero-point energy": -2.0, "heating to 298 K": -3.0}, "PBE0-D3(BJ)_entropy_at_298_K_J_per_mol_K": 106, "ωB97M-V_Gibbs_energy_at_1_bar_kJ_per_mol": {"298 K": -25, "500 K": -51, "700 K": -76}, "D3(BJ)_dispersion's_part_of_PBE0's_value_kJ_per_mol": 10.6}, "the_broken_bond_in_PBE0-D3(BJ)": {"ligand": "C2H4", "binds": "not bonded to the centre", "distances_Å": {"B–C": [3.514, 3.515]}, "sum_of_those_bonds'_orders": 0.0, "ligand's_intrinsic_charge_e": 0.0, "ligand's_Bader_charge_e": 0.01, "electronic_energy_to_part_the_unrelaxed_fragments_kJ_per_mol": 12, "their_relaxation_afterwards_kJ_per_mol": {"the rest": 0, "the ligand": 0}}, "ceilings_on_the_rate": {"method": "A rough ceiling, as no path was searched: the equilibrium constant, times the rate at which the two products would rejoin if every collision of hard spheres 5 Å across did so, and at most kT/h. A barrier to rejoining, a change of spin or the need to line up makes the real rate lower, perhaps by powers of ten. It's the forward rate alone, in the high-pressure limit, so a small molecule at a reactor's pressure can be far slower, and a surface far faster. The rates aren't checked against measurements, and an error of 10 kJ/mol changes one 8-fold at 300 °C. The methods share their entropies, whose error can be tenfold too, and isn't in the spread.", "200 °C": "In every method it's at the cap that kT/h sets, 10^13.0 per s, so the energies don't limit it.", "300 °C": "In every method it's at the cap that kT/h sets, 10^13.1 per s, so the energies don't limit it.", "400 °C": "In every method it's at the cap that kT/h sets, 10^13.1 per s, so the energies don't limit it."}, "species": [{"species": "BBr3(C2H4)", "name": "tribromo(ethylene)boron", "formula": "C2H4BBr3", "spin": "singlet", "starts_relaxed": {"by the learned potential": 48, "by DFT, until clearly higher": 1}, "in_PBE0-D3(BJ)": {"bonds_to_the_centre": [{"ligand": "Br", "count": 3, "distances_Å": {"B–Br": 1.897}, "bond_order": 1.23, "relaxed_force_constant_N_per_m": 285, "ligand's_intrinsic_charge_e": 0.01}, {"ligand": "C2H4", "count": 1, "binds": "not bonded to the centre", "distances_Å": {"B–C": [3.514, 3.515]}, "sum_of_those_bonds'_orders": 0.0, "ligand's_intrinsic_charge_e": 0.0}], "angles_degrees": {"Br–B–Br": [120]}, "centre's_charge_e": {"intrinsic": -0.04, "Bader": 1.68}, "dipole_moment_D": 0.28, "highest_filled_level_eV": -7.97, "orbital_gap_eV": 6.01, "zero_point_energy_kJ_per_mol": 152.0, "entropy_at_298_K_J_per_mol_K": 437, "strongest_harmonic_infrared_bands_[cm⁻¹,km/mol]": [[832, 506], [984, 128], [1466, 10], [3146, 8], [3252, 10]], "atoms_Å": "B 0.000 0.000 0.000; Br 1.316 -0.480 -1.278; Br -0.786 1.722 -0.055; Br -0.575 -1.266 1.287; C 2.513 1.705 1.770; C 2.599 0.501 2.311; H 2.063 2.537 2.300; H 2.883 1.908 0.771; H 2.226 0.297 3.308; H 3.043 -0.332 1.778"}}, {"species": "BBr3", "name": "boron tribromide", "formula": "BBr3", "spin": "singlet", "starts_relaxed": {"by the learned potential": 16, "by DFT, until clearly higher": 3}, "in_PBE0-D3(BJ)": {"bonds_to_the_centre": [{"ligand": "Br", "count": 3, "distances_Å": {"B–Br": 1.894}, "bond_order": 1.24, "relaxed_force_constant_N_per_m": 291, "ligand's_intrinsic_charge_e": 0.02}], "angles_degrees": {"Br–B–Br": [120]}, "centre's_charge_e": {"intrinsic": -0.05, "Bader": 1.67}, "dipole_moment_D": 0.0, "highest_filled_level_eV": -8.27, "orbital_gap_eV": 6.2, "zero_point_energy_kJ_per_mol": 15.8, "entropy_at_298_K_J_per_mol_K": 324, "strongest_harmonic_infrared_bands_[cm⁻¹,km/mol]": [[834, 570]], "atoms_Å": "B 0.000 0.000 0.000; Br 0.045 -1.893 -0.015; Br -1.156 0.911 1.192; Br 1.111 0.983 -1.178"}}, {"species": "C2H4", "name": "ethylene", "formula": "C2H4", "smiles": "C=C", "spin": "singlet"}], "notes_on_the_results": {"remarks": ["In the lowest form found, C2H4 is only loosely held, over 1.3 times the sum of the covalent radii from the centre."]}, "run_times": ["search over shapes, conformers and spins, with the learned potential OrbMol-v2, 3 runs (4 to 10 atoms): 14 to 55 s each on 4 vCPUs (AMD EPYC).", "PBE0-D3(BJ) relaxations and vibrations, in the DFT code (10 atoms): 215 s on 8 vCPUs (AMD EPYC).", "single points in four functionals, with PBE0's charges and bond orders, in the DFT code (10 atoms): 97 s on 8 vCPUs (AMD EPYC).", "PBE0-D3(BJ) relaxations and vibrations, in the DFT code, 2 runs (4 to 6 atoms): 10 to 361 s each on 4 vCPUs (AMD EPYC).", "single points in four functionals, with PBE0's charges and bond orders, in the DFT code, 2 runs (4 to 6 atoms): 17 to 73 s each on 4 vCPUs (AMD EPYC).", "CCSD(T) in a triple-zeta basis, and MP2 in a quadruple-zeta one, in the DFT code (10 atoms): 134 s on 16 vCPUs (AMD EPYC).", "CCSD(T) in a triple-zeta basis, and MP2 in a quadruple-zeta one, in the DFT code (4 atoms): 27 s on 8 vCPUs (AMD EPYC).", "CCSD(T) in a triple-zeta basis, and MP2 in a quadruple-zeta one, in the DFT code (6 atoms): 5 s on 4 vCPUs (AMD EPYC).", "PBE0-D3(BJ) single points of the two unrelaxed fragments, in the DFT code (4 atoms): 9 s on 4 vCPUs (AMD EPYC)."]}